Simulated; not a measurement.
{"property": "capture of carriers at a defect's level", "host": "rock-salt MgO", "formula": "MgO", "space_group": "Fm-3m", "defect": "Tc on a site of Mg", "symbol": "Tc_Mg", "level": "(+3/+2)", "series": ["Capture at the levels of Tc_Mg in rock-salt MgO", "Capture at the (+3/+2) level of Tc_Mg in rock-salt MgO, alone and with a neighbouring defect", "Capture at the (+3/+2) level of defects on a site of Mg in rock-salt MgO", "Capture at the (+3/+2) level of Tc on a cation's site, in several hosts"], "method": "Every value is calculated by DFT, and not measured, in our plane-wave PAW DFT code. Each is under its method's name: the screened hybrid HSE06; DD-r²SCAN, which is r²SCAN with a share of 1/ε∞ = 0.333 of unscreened exact exchange; the middle-range hybrid HISS; or plain r²SCAN, whose gap is too narrow. The cell has 160 sites, on r²SCAN's lattice, with one mean-value k-point and smooth cutoffs centred on 510 eV (HSE06 and HISS) and 540 eV (DD-r²SCAN and r²SCAN). Each charge's start came from a search of many sites, shapes and spins in r²SCAN and HSE06. HSE06 relaxed those starts. To find two states that a downhill path joins, one charge's structure is then given the other charge and relaxed. Each method relaxed both states at those spins, and followed each along the line through the minima, with closed shells kept unpolarised. Lower electronic states were searched for at both minima's structures, and not at the other points. The points take a looser SCF tolerance than the default, which moved a test's energy by under 0.2 meV. Where the carrier leaves its orbital on the defect, the difference of the two curves is extended as a straight line. Levels have Kumagai and Oba's correction (Phys. Rev. B 89, 195205), and count from that method's own band edges. The ions beyond the cell are added, as a second vibration that a point charge displaces, to the relaxation energies, Huang–Rhys factors, light, barriers and cross-sections. Cross-sections follow Alkauskas, Yan and Van de Walle (Phys. Rev. B 90, 075202), on each method's anharmonic curves. All take HSE06's electron–phonon coupling with the bands within 26 meV of the edge, uncorrected for the cell's charge, and a point charge's Sommerfeld factor at HSE06's harmonic mean mass. That analysis is by our own code. There is no spin–orbit coupling, dispersion term, vibrational entropy or narrowing of the gap by vibrations.", "lab_check": {"result": "This kind missed most of the marks that were set before it was compared with measurements. Only its levels passed. The figures are HSE06's, mostly for Si, Ge and GaN, and no gate oxide or silicon nitride was checked.", "levels": "Passed in HSE06 and DD-r²SCAN, and missed in the other two. 55 of 57 were found, and missed by 0.13 eV on average (10% of the gap), and by up to 0.67. DD-r²SCAN's missed by 0.13, HISS's by 0.18 and r²SCAN's by 0.28. Differences within a host missed by 0.14 eV, which is 90% of their mean size, though those over 0.2 eV had the right sign in 93% of pairs. The only three in oxides (Ga₂O₃ and ZnO) were all about 0.4 eV too shallow (34 to 71% of their depth). HSE06's gaps of GaN and AlN are 8% too narrow, and the other hybrids' 5 to 16% too wide. Oxides' gaps may be further off.", "relaxation_energies": "Missed. 20 were too large by 0.17 eV on average (53% of the measured mean), as an offset and not a factor, and the other hybrids' were larger still. In GaN about 0.07 eV of that comes from how the measured ones are defined. Changes within a host were good to 28%, and those over 0.1 eV had the right sign in 96% of pairs. Ten phonon energies were 37% too low, largely as they leave out the ions beyond the cell.", "light": "Missed. All 16 energies were too low, by 0.45 eV on average (17%; DD-r²SCAN's missed by 12% and HISS's by 11%) and by up to 1.3 in ZnO, though changes over 0.2 eV within a host all had the right sign. Ten widths in GaN were within 11% on average, but their order was unreliable.", "cross_sections": "Missed badly. 30 of 44 got a value. The 16 that release under three times their relaxation energy were off by a median factor of 10, and by up to 10⁵. The other 14 were off by a median factor of about 6,000, and by up to 10¹⁰ or more, nearly all too low, as were all 7 at attractive centres.", "barriers": "Missed. The cross-sections' own had a value for only 11, which missed by 0.02 eV on average, or as much as their size. Of the 16 classical barriers on the curves, 8 were under 0.1 eV, and the rest were 0.12 to 2.3 eV. So a high barrier or a small cross-section here doesn't show that the real capture is slow."}, "known_error": "A random sample, of 69 levels of 25 defects, was repeated in HSE06 in a cell about twice as large, at one k-point. In gaps over 2 eV the levels moved by 0.3% of the gap on average, the relaxation energies by 1.5% of their mean and the barriers by 5% of theirs. In narrower gaps those were 1.3%, 7% and 27%, the last mostly in a few cases. Cross-sections typically moved under twofold, but at worst by over 10⁵ (in Ge). By the later, fuller set of those repeats, about one in nine distances between the minima, and one in seven Huang–Rhys factors, moved by 10% or more. Searching 26 crossings in all coordinates changed their barriers by about 20% of their mean, and lowered 5 by over 0.1 eV. In a small cell, VASP's HSE06 repeated 172 sums of the two relaxation energies to 0.3% of their mean in the wider gaps, and to 0.5% in the narrower. In one more it ended in another electronic state, and was 55% higher. A barrier that rests on an extended curve is rough. Searching 47 defects again, with three times the random moves, found a state that was over 0.1 eV lower at 5 of their 154 stable charges (3%), all in oxides.", "definitions": "Q is the mass-weighted distance along the straight line from the higher charge's minimum (x = 0) to the lower's (x = 1). A charge's relaxation energy is its energy at the other's structure above its own minimum. Its phonon energy is from the cell's curvature along Q about that minimum, and its Huang–Rhys factor counts the phonons in its relaxation. A barrier on the curves is the least classical energy at which the two states meet, with the carrier at its band's edge. Tunnelling or a crossing off the line can make a real activation energy far lower, and a repulsive centre's field adds to it. Marcus's is (released − λ)²/4λ, for the mean relaxation energy λ, where the two are within twofold. A capture is inverted if it releases more than the final charge's relaxation energy. Light's energies are vertical ones, between the level and that band's edge. They're given where they lie in the gap and both charges keep the carrier on the defect, and don't show that it glows. A width is at half height, for a Gaussian. It takes one vibration along the line for all those in the cell, and so is narrower than they would give wherever soft and stiff ones both take part. A cross-section is for direct capture by many phonons alone, into one final structure, and is the coefficient over √(3kT/m), with the density-of-states mass. It leaves out capture through excited or hydrogen-like states, other vibrations, Auger capture and light, so a real one can be far larger. The carrier is taken to be in its band, though many oxides trap holes by themselves. A host's atom between the sites, with an empty site beside it, has sometimes just swung aside by about 1 Å, with its bonds whole. A small v is a vacancy.", "notes_with_values_in_HSE06_unless_they_name_another_method": ["Some of these results are doubtful; see the notes after them."], "band_gap_eV": {"HSE06": 6.54, "DD-r²SCAN": 8.62, "HISS": 7.81, "r²SCAN": 5.69}, "level_above_valence_band_eV": {"HSE06": 0.16, "DD-r²SCAN": 0.79, "HISS": 0.4, "r²SCAN": -0.38}, "distance_between_the_minima_u½Å": {"HSE06": 1.02, "DD-r²SCAN": 1.06, "HISS": 1.05, "r²SCAN": 0.94}, "longest_move_of_an_atom_Å": {"HSE06": 0.09, "DD-r²SCAN": 0.09, "HISS": 0.09, "r²SCAN": 0.08}, "part_of_each_relaxation_energy_from_ions_beyond_the_cell_eV": 0.42, "states": [{"charge": 3, "net_spin_μB": 2, "structure_in_HSE06": "One Tc lies on a 6-fold site of Mg, with 6 O at 1.93 to 2.01 Å.", "relaxation_is_a_rough_one_from_an_extended_curve_in": "r²SCAN", "relaxation_energy_eV": {"HSE06": 1.06, "DD-r²SCAN": 1.18, "HISS": 1.19, "r²SCAN": 0.94}, "phonon_energy_meV": {"HSE06": 76, "DD-r²SCAN": 78, "HISS": 79, "r²SCAN": 72}, "Huang_Rhys_factor": {"HSE06": 13.0, "DD-r²SCAN": 14.0, "HISS": 14.0, "r²SCAN": 12.0}}, {"charge": 2, "net_spin_μB": 3, "structure_in_HSE06": "One Tc lies on a 6-fold site of Mg, with 6 O at 2.02 Å.", "relaxation_energy_eV": {"HSE06": 1.13, "DD-r²SCAN": 1.23, "HISS": 1.24, "r²SCAN": 1.02}, "phonon_energy_meV": {"HSE06": 74, "DD-r²SCAN": 76, "HISS": 77, "r²SCAN": 74}, "Huang_Rhys_factor": {"HSE06": 14.0, "DD-r²SCAN": 15.0, "HISS": 15.0, "r²SCAN": 13.0}}], "electron_capture": {"reaction": "Tc_Mg(+3) + e⁻ → Tc_Mg(+2)", "centre": "attractive", "energy_released_eV": {"HSE06": 6.37, "DD-r²SCAN": 7.83, "HISS": 7.42, "r²SCAN": 6.07}, "barrier_on_the_curves_eV": {"HSE06": "over 2.5", "DD-r²SCAN": "over 2.5", "HISS": "over 2.5", "r²SCAN": "over 2.5"}, "Marcus's_barrier_eV": {"HSE06": "over 2.5", "DD-r²SCAN": "over 2.5", "HISS": "over 2.5", "r²SCAN": "over 2.5"}, "emitted_light_eV": {"HSE06": 5.24, "DD-r²SCAN": 6.6, "HISS": 6.18, "r²SCAN": 5.06}, "its_width_at_0_K_eV": {"HSE06": 0.72, "DD-r²SCAN": 0.76, "HISS": 0.76, "r²SCAN": 0.69}, "doubts_on_the_cross_section": "In HSE06 the capture releases over three times its relaxation energy, where one vibration gives far too little, and other routes usually take over. The coupling along the line is very weak, as it is where symmetry forbids it, so other vibrations, or a band just past the edge, may carry the capture. An attractive centre often captures much faster through its hydrogen-like states.", "direct_multiphonon_cross_section_at_300_K_cm²": {"HSE06": "under 1e-24", "DD-r²SCAN": "under 1e-24", "HISS": "under 1e-24", "r²SCAN": "under 1e-24"}, "in_HSE06": {"coupling_eV_per_u½Å": 0.0, "coupling_taken_at": "Tc_Mg(+3)", "Sommerfeld_factor_at_300_K": 30.0}}, "hole_capture": {"reaction": "Tc_Mg(+2) + h⁺ → Tc_Mg(+3)", "centre": "repulsive", "energy_released_eV": {"HSE06": 0.16, "DD-r²SCAN": 0.79, "HISS": 0.4, "r²SCAN": -0.38}, "barrier_on_the_curves_eV": {"DD-r²SCAN": 0.03}, "Marcus's_barrier_eV": {"HSE06": 0.2, "DD-r²SCAN": 0.04, "HISS": 0.14, "r²SCAN": 0.47}, "absorbed_light_that_frees_the_carrier_eV": {"HSE06": 1.3, "DD-r²SCAN": 2.02, "HISS": 1.63, "r²SCAN": 0.63}, "doubts_on_the_cross_section": "The coupling along the line is very weak, as it is where symmetry forbids it, so other vibrations, or a band just past the edge, may carry the capture. A point charge overstates the repulsion of so heavy or weakly screened a carrier.", "direct_multiphonon_cross_section_at_300_K_cm²": {"HSE06": "under 1e-24", "DD-r²SCAN": 1.1e-24, "HISS": "under 1e-24", "r²SCAN": "under 1e-24"}, "in_HSE06": {"coupling_eV_per_u½Å": 0.0004, "coupling_taken_at": "Tc_Mg(+3)", "Sommerfeld_factor_at_300_K": 5.8e-06}}, "agreement_between_methods": {"the_level_lies": {"in the gap's lower half": "HSE06, DD-r²SCAN and HISS", "outside the gap": "r²SCAN"}, "the_lower_barrier_on_the_curves_is": {"the hole's": "HSE06, DD-r²SCAN, HISS and r²SCAN"}, "the_electron's_capture_is": {"inverted": "HSE06, DD-r²SCAN, HISS and r²SCAN"}, "the_hole's_capture_is": {"not inverted": "HSE06, DD-r²SCAN, HISS and r²SCAN"}, "range_of_λ_among_the_hybrids_as_percent_of_its_mean": 10}, "atoms_in_HSE06": {"orbital_that_takes_the_carrier": "By Löwdin's projections at x = 0.5 and one k-point, which can make like atoms differ, it has 59% on Tc1 (mostly d), 8% on O1 (mostly p), 8% on O2 (mostly p), 8% on O3 (mostly p) and 8% on O4 (mostly p), and 1% on the half of the atoms that is furthest from the defect.", "bonds_and_near_distances_that_change_most_Å_from_+3_to_+2": ["Mg4–O2 2.367 → 2.240", "O4–Mg3 2.367 → 2.240", "O1–Mg2 2.365 → 2.239", "Mg1–O3 2.364 → 2.239", "O2–Tc1 1.935 → 2.021", "O4–Tc1 1.935 → 2.021"], "columns": "atom | place at x = 0, in Å from the defect's middle | move to x = 1, in Å | moments at x = 0 and 1, in μB | Bader charges likewise", "nearest_atoms": ["Tc1 | 0.00 0.00 0.00 | 0.00 0.00 0.00 | 1.50 2.31 | 2.38 2.09", "O1 | 1.94 0.00 0.00 | 0.09 0.00 0.00 | 0.05 0.09 | -1.43 -1.53", "O2 | 0.00 1.94 0.00 | 0.00 0.09 0.00 | 0.05 0.09 | -1.43 -1.53", "O3 | -1.94 0.00 0.00 | -0.09 0.00 0.00 | 0.05 0.09 | -1.43 -1.53", "O4 | 0.00 -1.94 0.00 | 0.00 -0.09 0.00 | 0.05 0.09 | -1.43 -1.53", "O5 | 0.00 0.00 -2.00 | 0.00 0.00 -0.02 | 0.10 0.09 | -1.50 -1.53", "O6 | 0.00 0.00 2.00 | 0.00 0.00 0.02 | 0.10 0.09 | -1.50 -1.53", "Mg1 | -4.30 0.00 0.00 | 0.04 0.00 0.00 | 0.00 0.00 | 1.74 1.74", "Mg2 | 4.30 0.00 0.00 | -0.04 0.00 0.00 | 0.00 0.00 | 1.74 1.74", "Mg3 | 0.00 -4.30 0.00 | 0.00 0.04 0.00 | 0.00 0.00 | 1.74 1.74", "Mg4 | 0.00 4.30 0.00 | 0.00 -0.04 0.00 | 0.00 0.00 | 1.74 1.74"]}, "curves_in_HSE06": {"columns": "x | Q in u½Å | the cell's energy in eV above its own minimum, of Tc_Mg(+3) | of Tc_Mg(+2). Brackets mark a point that the curve leaves out, as one charge's electrons are changing their state there or before it, and a dash one that wasn't obtained.", "points": ["-1.78 | -1.81 | 2.619 | 6.133", "-1.34 | -1.36 | 1.416 | 4.200", "-0.90 | -0.91 | 0.614 | 2.694", "-0.45 | -0.46 | 0.149 | 1.536", "0.00 | 0.00 | 0.000 | 0.713", "0.25 | 0.25 | 0.044 | 0.396", "0.50 | 0.51 | 0.171 | 0.174", "0.75 | 0.76 | 0.376 | 0.043", "1.00 | 1.02 | (0.641) | 0.000", "1.45 | 1.47 | (1.110) | 0.136", "1.95 | 1.98 | – | 0.595", "2.46 | 2.49 | – | 1.398", "2.99 | 3.04 | – | 2.602"]}, "host_crystal": {"primitive_cell_Å": ["2.1019 -2.1019 0.0000", "-2.1019 0.0000 -2.1019", "2.1019 2.1019 0.0000"], "supercell_matrix": [[1, 4, 5], [-1, -2, 3], [3, -2, -1]], "nearest_image_Å": 12.6, "means_over_directions_in_r²SCAN": {"optical_permittivity": 3.01, "static_permittivity": 9.8, "mean_longitudinal_optical_phonon_meV": 89}, "masses_of_one_band_and_valley_in_HSE06": {"electron": {"density_of_states": 0.36, "harmonic_mean": 0.36}, "hole": {"density_of_states": 2.3, "harmonic_mean": 0.86}}}, "notes_on_the_results": {"notes_with_values_in_HSE06_unless_they_name_another_method": ["In HSE06 the carrier changes its orbital on the defect between the minima. The curves keep to one orbital, so barriers beyond that change are less sure.", "In r²SCAN the level lies outside the gap, so one of the two charges would give up its carrier to a band."]}, "run_times": ["HSE06 relaxation and search for lower electronic states in our DFT code, 3 runs (160 atoms): 22 to 33 s each on one H100.", "HSE06 in our DFT code: both charges' relaxations, the points of both curves, and the searches for lower electronic states (160 atoms): 227 s on one H100.", "HSE06 relaxation of the perfect supercell, and band edges in the primitive cell, in our DFT code (160 atoms): 14 s on one H200.", "HSE06 electron–phonon couplings with the band edges in our DFT code (160 atoms): 154 s on one H100.", "DD-r²SCAN in our DFT code: both charges' relaxations, the points of both curves, and the searches for lower electronic states (160 atoms): 330 s on one H100.", "DD-r²SCAN relaxation of the perfect supercell, and band edges in the primitive cell, in our DFT code (160 atoms): 20 s on one H200.", "HISS in our DFT code: both charges' relaxations, the points of both curves, and the searches for lower electronic states (160 atoms): 335 s on one H100.", "HISS relaxation of the perfect supercell, and band edges in the primitive cell, in our DFT code (160 atoms): 35 s on one H200.", "r²SCAN in our DFT code: both charges' relaxations, the points of both curves, and the searches for lower electronic states (160 atoms): 1,106 s on 32 vCPUs (AMD EPYC 9755).", "r²SCAN relaxation of the perfect supercell, and band edges in the primitive cell, in our DFT code (160 atoms): 13 s on 32 vCPUs (AMD EPYC)."]}